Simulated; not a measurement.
{"formula": "Mg3ZnAl", "space_group": "C2/m", "property": "optical response and colour of a metal", "method": {"name": "r²SCAN", "program": "dft", "known_error": "In our tests on 21 metals, its reflectance near 633 nm missed the measured one by 4 percentage points in the median, but by 19 to 28 in copper, TiN and AuAl₂, and in an earlier test by 38 in VN."}, "notes": ["The spectrum is that of independent particles, without local fields or spin–orbit coupling. The free electrons' damping isn't calculated, but taken as 0.1 eV. The transitions between bands are smeared by 0.1 eV, and their lifetimes, which would smooth peaks and dips, are left out.", "A reflectance is a flat surface's at normal incidence, and the colour is that of its mirror reflection in daylight. They and ε are means over polarisations. The film is free-standing and has that mean ε, and the sunlight is AM1.5G. The sphere is far smaller than the wavelength, and a value for a range is a mean over photon energy.", "The lowest plasmon is taken as the first energy at which ε₁ rises through zero with an ε₂ under 2, or under 5 if that zero is sharp. The strongest peak of energy loss can lie far higher. Over 8 eV ε₁ often grazes zero, so the plasmon can be many eV wide, and another zero could have counted. Its energy hasn't been tested against measurement."], "values": {"unscreened_plasma_energy_of_free_electrons_eV": 6.35, "least_unscreened_plasma_energy_over_polarisations_eV": 5.77, "polarisation_of_plasmon_and_onset": "in the direction in which the crystal conducts best", "lowest_plasmon_eV": 12.1, "interband_onset_eV": null, "reflectance_percent": {"450 nm": 84, "550 nm": 83, "633 nm": 81, "650 nm": 80}, "permittivity_at_633_nm": {"ε1": -30, "ε2": 34}, "interband_ε2": {"0.5 eV": 105, "0.75 eV": 75, "1 eV": 45, "1.25 eV": 41, "1.5 eV": 35, "2 eV": 31, "3 eV": 6.9, "5 eV": 1.3}, "plasmonic_quality_−ε1/ε2_at_633_nm": 0.89, "colour_CIELAB": {"L*": 93, "a*": 0, "b*": -1, "C*": 1}, "sunlight_absorbed_by_an_opaque_piece_percent": 20, "daylight_through_a_10_nm_film_percent": 13, "width_of_hyperbolic_range_eV": 0.0, "absorption_of_a_small_sphere_in_water_um2_per_um3": {"400 to 700 nm": 6.0, "700 to 1350 nm": 2.5}, "mean_interband_ε2_from_800_to_2500_nm": 57}, "structure": {"cell": {"a": 10.325, "b": 4.543, "c": 8.509, "beta": 93.64}, "sites": [["Mg", "4i", 0.0863, 0, 0.3461], ["Mg", "4i", 0.1367, 0, 0.9234], ["Mg", "4i", 0.3928, 0, 0.3546], ["Zn", "4i", 0.2504, 0, 0.6195], ["Al", "4i", 0.4162, 0, 0.872]], "relaxed_in": "r²SCAN", "starting_structure": "a calculated one from the Alexandria database"}, "ground_state": {"method": "r²SCAN", "program": "dft", "energy_above_hull_meV_per_atom": 78, "magnetic_order": "none"}, "notes_on_the_results": {"notes": ["The free electrons' plasma energy is 6.35 eV (7.0 at 39° from c, 6.2 at 35° from a and 5.8 along b). The plasmon is given for light polarised in the direction in which the crystal conducts best. With the transitions between bands, the lowest plasmon lies at 12.10 eV, where that polarisation's ε₁ rises through zero and ε₂, with the free electrons' part, is 0.16.", "For light polarised in the direction in which the crystal conducts best, the ε₂ of the transitions between bands is already over 1 at 0.3 eV, the lowest energy that is looked at, so no onset is given. But it falls under 1 higher up. Counting only energies below 5 eV, it stays there longest from 4.70 eV, and that stretch lasts up to 19 eV, as far as is looked. A clear window, in which it stays under 1 just above the plasmon, is looked for only where the plasmon lies under 5 eV.", "At 633 nm, by axis, ε is −35 + 14i at 39° from c, −28 + 55i along b and −28 + 33i at 35° from a. Depending on the polarisation, the reflectance runs from 77 to 89%, a contrast of 12 points.", "The absorption of a small sphere of it in water has no strong, clear peak between 0.5 and 5 eV, but rises to 130 μm² per μm³ by 5 eV. The sphere's plasmon needs ε₁ near −3.5 and a small ε₂.", "From 1.50 eV to 1.81 eV, ε₁ is negative for one polarisation and positive for another. But to count as hyperbolic it has to be larger in size than ε₂ in both, and no such range is 0.05 eV wide. Within that stretch it comes nearest at 1.68 eV, where ε is −46 + 21i at 38° from c and 15 + 44i along b."]}, "run_times": {"this_property": ["r²SCAN single point with independent-particle optics (10 atoms, 300 k-points, 105 bands, k·p interpolation between the k-points): 2.3 min on 4 vCPUs (AMD EPYC)."]}}